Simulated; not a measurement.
{"material": "amorphous Zr₅₀Ta₁₉Ti₁₇Al₁₄ oxide", "nominal_atomic_percent": {"Al": 4.63, "O": 66.94, "Ta": 6.28, "Ti": 5.62, "Zr": 16.53}, "how_its_cells_were_made": "The learned potential PET-MAD-S 1.6 cooled 6 melts of about 99 atoms (starting temperature 3200 to 4300 K) at 71 to 96 K/ps, with its pressure corrected to DFT's, to 45% of their starting temperature, and then to 300 K in a few ps. VASP, in r²SCAN+rVV10 without spin, then relaxed each glass's atoms and volume at 0 K. Springs kept the hot anions from pairing. So fast a quench leaves more disorder than a real glass has, and the composition may really crystallise or unmix.", "cell": "Number 4 of 6. One cell's values scatter about the glass's.", "atoms_in_the_cell": {"Al": 6, "O": 66, "Ta": 6, "Ti": 5, "Zr": 16}, "structure": {"method": "A learned potential's quench, last relaxed in r²SCAN+rVV10 by our DFT code.", "cubic_cell_side_angstrom": 10.596, "positions_angstrom": {"Al": [[1.71, 10.04, 0.16], [5.37, 6.88, 7.77], [6.16, 10.58, 3.24], [3.31, 4.33, 1.99], [8.82, 9.92, 2.77], [8.77, 2.02, 2.37]], "O": [[7.19, 9.26, 2.59], [3.2, 2.55, 1.47], [1.51, 3.87, 2.61], [9.68, 2.68, 0.82], [8.09, 10.09, 7.16], [10.59, 9.76, 10.21], [5.38, 1.64, 3.13], [5.66, 8.88, 7.86], [1.18, 7.13, 6.8], [4.9, 2.35, 6.09], [8.56, 6.16, 3.62], [6.05, 4.38, 4.51], [8.19, 4.87, 0.96], [9.34, 5.55, 9.42], [1.23, 6.79, 9.37], [6.96, 6.81, 8.61], [2.1, 0.0, 1.82], [0.26, 5.81, 4.33], [6.08, 7.36, 5.93], [8.24, 0.32, 9.53], [9.19, 0.38, 1.39], [9.74, 8.37, 2.22], [3.54, 1.56, 8.4], [5.14, 5.2, 7.08], [4.76, 9.72, 2.53], [3.63, 10.04, 6.78], [10.45, 1.65, 3.12], [5.14, 4.09, 2.0], [9.4, 9.46, 4.38], [2.87, 5.19, 5.78], [8.22, 3.5, 3.51], [3.85, 7.6, 1.67], [5.84, 6.7, 3.29], [0.57, 9.84, 6.58], [7.18, 2.24, 1.27], [0.7, 4.73, 7.53], [0.92, 3.8, 9.96], [2.94, 5.03, 0.46], [8.22, 7.75, 0.12], [1.29, 1.21, 10.26], [1.54, 8.32, 1.02], [2.46, 0.17, 4.5], [8.0, 2.05, 6.12], [2.55, 2.74, 4.65], [3.88, 8.37, 4.59], [3.15, 4.02, 8.35], [8.92, 4.91, 6.41], [6.02, 0.99, 8.18], [3.74, 7.41, 6.76], [1.29, 8.19, 4.07], [5.99, 9.12, 10.32], [7.13, 3.31, 8.4], [5.97, 10.42, 5.03], [9.43, 8.11, 8.48], [1.32, 2.09, 6.99], [6.12, 6.26, 0.76], [4.71, 0.76, 0.23], [0.07, 3.5, 5.14], [3.31, 5.37, 3.45], [7.79, 0.9, 3.48], [2.94, 9.34, 9.72], [0.12, 5.98, 1.22], [9.65, 2.13, 8.54], [4.11, 6.66, 9.08], [9.4, 7.54, 5.84], [4.9, 3.22, 10.07]], "Ta": [[7.77, 1.61, 7.94], [1.73, 4.52, 4.39], [5.14, 9.02, 5.92], [5.36, 2.28, 1.15], [9.89, 1.01, 10.32], [10.1, 4.54, 0.27]], "Ti": [[9.23, 4.73, 4.65], [9.48, 9.35, 6.23], [7.53, 6.12, 10.24], [9.98, 7.56, 3.84], [10.56, 3.17, 7.03]], "Zr": [[10.37, 7.73, 0.06], [9.99, 6.4, 7.49], [5.83, 8.19, 1.57], [2.08, 8.68, 5.91], [4.53, 10.35, 9.1], [2.83, 8.99, 2.8], [2.9, 6.96, 0.02], [2.62, 5.86, 7.72], [7.55, 8.94, 8.93], [4.78, 5.93, 4.99], [1.74, 1.65, 3.01], [6.83, 5.12, 2.58], [6.55, 2.38, 4.7], [3.03, 1.4, 6.15], [5.09, 3.27, 8.01], [2.7, 2.83, 9.97]]}}, "density": {"method": "The volume that VASP's r²SCAN+rVV10 gave after the learned potential's quench.", "known_error": "It was 4% from the measured density (root mean square) in 45 oxide glasses and dense films.", "g_per_cm3": 5.59}, "thermal_conductivity": {"method": "Calculated by the harmonic theory of Allen and Feldman, in r²SCAN+rVV10 without spin, by our plane-wave PAW DFT code. That relaxed the cell's atoms again at its volume, to 0.003 eV/Å, and found its force constants by perturbation theory, at 500 eV and Γ. They were interpolated to 4×4×4 wavevectors, with the long-ranged forces of the Born charges. A mode's diffusivity sums its couplings to the others by the heat flux, and we gave that sum's delta function a Gaussian's standard deviation of 1.2 meV, which is four spacings of the lower half of the modes. The modes have Bose–Einstein statistics, and the structure is frozen at every temperature. Anharmonicity, the long free paths of sound waves, any electrons' heat and a film's interfaces are left out.", "known_error": "It usually reads low, and it failed its check on films. For about 55 bulk oxide glasses at room temperature, it gave a median 0.8 of the measured value, and 0.65 to 1.1 for eight in ten. About a quarter of those were measured as diffusivities, which we multiplied by our own heat capacities. For 19 oxide and nitride films the median was 0.8 too, but that range was 0.5 to 1.6, and it predicted the changes between one laboratory's films no better than assuming none. In–Zn and In–Ga–Zn oxides read 0.45 to 0.75, and no oxide of Hf or Zr could be checked. Other temperatures are nearly unchecked, and the cold values can be much lower still, as Si₃N₄'s was at 100 K.", "at_300_k_w_per_m_k": 0.93, "along_x_y_and_z_at_300_k_w_per_m_k": [0.907, 0.953, 0.929], "by_temperature_w_per_m_k": {"100 K": 0.415, "150 K": 0.606, "200 K": 0.75, "250 K": 0.854, "300 K": 0.93, "400 K": 1.03, "500 K": 1.08, "600 K": 1.11}}, "dielectric_response": {"method": "Perturbation theory in r²SCAN+rVV10 by our DFT code, on a shifted 2×2×2 mesh, with the ions' part from the harmonic modes at Γ. One soft mode can dominate that part in a cell.", "known_error": "These weren't themselves checked against measurements. In 356 oxide cells both constants were a median 2% above those of a method in VASP, whose static constant erred by about 25% against measured oxides. That one was 1.6 to 1.8 times too high for five of nine films with much La or Zr, and only 0.4 to 0.6 of the four highest measured constants, those of Nb₂O₅, SrTa₂O₆, LaLuO₃ and a bismuth borate.", "electronic_dielectric_constant": 4.46, "static_dielectric_constant": 19.9, "mean_born_charges_e": {"Al": 3.22, "O": -2.42, "Ta": 5.85, "Ti": 4.38, "Zr": 5.2}}, "run_times": ["r²SCAN+rVV10 relaxation, perturbation theory with a field and Allen–Feldman sums in our DFT code (99 atoms): 546 s on 16 vCPUs (AMD EPYC)."]}